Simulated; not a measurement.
{"formula": "BaGeO3", "space_group": "P2_12_12_1", "property": "piezoelectric response", "method": {"name": "r²SCAN, from the Berry phases and stresses of strained cells, the Born charges and the vibrations at Γ, at 0 K", "program": "dft", "known_error": "In our tests of r²SCAN on three crystals like wurtzite, d₃₃ was 2 to 20% from the measured one, and a soft crystal's coefficients, or those whose electrons' and atoms' parts largely cancel, can be much further off."}, "notes": ["The coefficients are the independent ones of one domain, in Voigt's notation, with x along a and y in the plane of a and b. e is for a held strain, and d for a free crystal.", "The remaining notes are on the crystal's structure and ground state.", "A real form can lie above another if it is made at high pressure or temperature. DFT can also misrank two forms, as r²SCAN puts rutile above anatase, and hcp Co above bcc.", "The gap in r²SCAN is typically 20 to 30% too narrow, by our tests."], "values": {"largest_longitudinal_e_C_per_m2": 0.08, "largest_longitudinal_d_pC_per_N": 1.1, "largest_shear_d_pC_per_N": 4.1, "size_of_hydrostatic_d_pC_per_N": 0.0, "largest_longitudinal_g_mV_m_per_N": 10.9, "largest_thickness_coupling_k2_percent": 0.1, "largest_shear_thickness_coupling_k2_percent": 0.3, "largest_clamped_film_e31f_C_per_m2": 0.17, "largest_harvesting_figure_GPa": 0.3, "e_C_per_m2": {"e14": -0.02, "e25": -0.01, "e36": -0.17}, "d_pC_per_N": {"d14": -1.3, "d25": -0.2, "d36": -4.1}, "elastic_constants_GPa": {"C11": 97.1, "C12": 48.6, "C13": 33.2, "C22": 96.8, "C23": 35.4, "C33": 80.0, "C44": 17.9, "C55": 23.7, "C66": 41.9}}, "structure": {"cell": {"a": 4.625, "b": 5.733, "c": 12.88}, "sites": [["Ba", "4a", 0.2239, 0.1832, 0.3606], ["Ge", "4a", 0.1745, 0.8072, 0.5761], ["O", "4a", 0.2096, 0.2864, 0.9491], ["O", "4a", 0.2371, 0.1025, 0.5884], ["O", "4a", 0.2446, 0.6154, 0.6757]], "relaxed_in": "r²SCAN", "starting_structure": "a calculated one from the Materials Project"}, "ground_state": {"method": "r²SCAN", "program": "dft", "energy_above_hull_meV_per_atom": 15, "magnetic_order": "none"}, "notes_on_the_results": {"notes": ["The longitudinal e is largest in size along (x, y, z) = (0.58, 0.58, 0.58), at −0.08 C/m². Of that, +0.02 comes from the electrons with the atoms held, and −0.10 from the atoms' shifts, to which the vibration at 103 cm⁻¹ (40% Ba, 31% O and 29% Ge, by kinetic energy) gives −0.09.", "A plate's most nearly longitudinal thickness vibration has a coupling k² of up to 0.1%, with the plate's normal along (x, y, z) = (0.53, 0.56, 0.63). Along it, the static permittivity with the cell held is 11.1, and the stiffness against stretching is 90 GPa. A shear thickness vibration's k² is up to 0.3%, with the normal along (x, y, z) = (0.63, 0.00, 0.77).", "In a film that its substrate holds in the plane, the transverse coefficient e₃₁,f, which is the charge on its faces for a stretch in the plane, is up to 0.17 C/m² in size, with the film's normal along c. The harvesting figure e₃₁,f²/ε is up to 0.3 GPa, with the normal along c, where the film's relative permittivity is 11.7.", "In size, the largest longitudinal d is 1.1 pC/N, along (x, y, z) = (0.58, 0.58, 0.58). The largest voltage coefficient g of a plate with electrodes on its faces, which is d over the free crystal's permittivity, both along its normal, is 10.9 mV m/N, along (x, y, z) = (0.58, 0.58, 0.57). The largest shear coefficient of any cut is 4.1 pC/N in size, with the field along c, and the shear in the plane normal to the field. The crystal isn't polar, so an equal pressure on all sides gives no polarisation.", "The remaining notes are on the crystal's structure and ground state.", "The crystal lies 15 meV per atom above another structure of this formula, one from OQMD in space group C2/c."]}, "run_times": {"this_property": ["r²SCAN DFPT Γ-point phonons, permittivity and Born charges with their ground state (20 atoms, 24 k-points, 6×6×6 k-mesh for the field's response in a reduced basis): 9.6 min on 16 vCPUs (Intel Xeon).", "r²SCAN single point with Berry-phase polarisation, 7 runs (20 atoms, 60 k-points): 80 s to 2.0 min each on 4 vCPUs, summing to 11 min.", "Together these used 3.3 vCPU-hours."]}}